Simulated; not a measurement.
{"formula": "EuHfS3", "space_group": "Pnma", "property": "phonon spectrum", "method": {"name": "harmonic phonons by finite displacements in r²SCAN", "program": "The DFT code for the forces and phonopy 4.13 for the interpolation, with our own scripts for the force constants and sums", "known_error": "In our tests of r²SCAN on magnetic insulators, mostly with a U, the highest optical frequency at Γ, without any longitudinal shift, was typically 1% from the measured one and at worst 35% (17 crystals), and the entropy, which lacks the spins' part, up to 22% too low (4)."}, "notes": ["The force constants are from frozen waves at 8 distinct wavevectors, on a superlattice that is at least 13 Å across.", "The sums over the modes are given whether or not the crystal survives to each temperature, and leave out anharmonicity, thermal expansion and the spins' part.", "An instability between the calculated wavevectors could be missed, as could a weak one to a uniform strain.", "The Debye temperature is that of a Debye spectrum with the same mean frequency, and can lie far from the usual one, which rests on the sound waves.", "The dispersion's lines are in the reciprocal axes of the conventional cell, and run from Γ up to the wave that doubles the primitive cell. A point with * is interpolated, which is least sure for the lowest branches, and can make a real mode imaginary. Without the LO–TO splitting, its longitudinal modes may be too low at ζ = 0, and any interpolated point is less sure.", "Wavevectors q are in the reciprocal axes of the conventional cell.", "The values leave out spin–orbit coupling.", "The remaining notes are on the crystal's structure and ground state.", "r²SCAN can make the volume of a compound of divalent Eu 5% too small.", "r²SCAN puts europium's filled 4f states too high, so the real gap may be much wider than r²SCAN's.", "With spin–orbit coupling a gap in r²SCAN is usually too narrow, so it needn't be nearer the real one than the gap without.", "r²SCAN can choose the wrong magnetic order, or give one to a crystal that really has none."], "caution": "Some of these results are doubtful; see the notes after them.", "structure": {"cell": {"a": 7.09, "b": 9.639, "c": 6.607}, "sites": [["Eu", "4c", 0.0901, 0.25, 0.469], ["Hf", "4a", 0, 0, 0], ["S", "4c", 0.4768, 0.25, 0.6089], ["S", "8d", 0.1933, 0.5543, 0.6859]], "relaxed_in": "r²SCAN", "starting_structure": "a calculated one from the Materials Project"}, "values": {"has_imaginary_modes": false, "highest_frequency_cm-1": 411, "optical_frequencies_at_gamma_cm-1": [37, 55, 63, 66, 67, 69, 71, 71, 73, 76, 76, 76, 80, 83, 96, 121, 122, 130, 132, 141, 144, 149, 151, 152, 154, 154, 159, 168, 172, 174, 175, 176, 189, 194, 195, 202, 209, 218, 230, 233, 238, 239, 244, 247, 251, 285, 290, 294, 301, 301, 308, 308, 312, 315, 376, 386, 411], "frequencies_at_zone_boundary_cm-1": {"q = (0, 1/2, 0)": [32, 32, 43, 43, 60, 60, 67, 67, 69, 69, 72, 72, 80, 80, 81, 81, 99, 99, 111, 111, 140, 140, 142, 142, 146, 146, 151, 151, 164, 164, 165, 165, 173, 173, 181, 181, 203, 203, 210, 210, 220, 220, 237, 237, 240, 240, 245, 245, 290, 290, 297, 297, 310, 310, 310, 310, 354, 354, 400, 400], "q = (0, 1/2, 1/2)": [35, 35, 52, 52, 59, 59, 59, 59, 64, 64, 73, 73, 104, 104, 107, 107, 114, 114, 114, 114, 117, 117, 126, 126, 153, 153, 154, 154, 159, 159, 163, 163, 180, 180, 182, 182, 209, 209, 214, 214, 225, 225, 227, 227, 245, 245, 247, 247, 297, 297, 300, 300, 308, 308, 310, 310, 380, 380, 382, 382], "q = (1/2, 0, 1/2)": [43, 43, 45, 45, 57, 57, 61, 61, 61, 61, 65, 65, 70, 70, 80, 80, 83, 83, 121, 121, 138, 138, 146, 146, 151, 151, 159, 159, 159, 159, 168, 168, 179, 179, 196, 196, 214, 214, 214, 214, 220, 220, 222, 222, 244, 244, 253, 253, 282, 282, 293, 293, 305, 305, 315, 315, 362, 362, 396, 396], "q = (0, 0, 1/2)": [45, 45, 46, 46, 53, 53, 62, 62, 65, 65, 69, 69, 82, 82, 105, 105, 105, 105, 117, 117, 121, 121, 139, 139, 149, 149, 158, 158, 165, 165, 165, 165, 177, 177, 186, 186, 198, 198, 220, 220, 221, 221, 229, 229, 244, 244, 251, 251, 295, 295, 301, 301, 304, 304, 309, 309, 359, 359, 396, 396], "q = (1/2, 1/2, 1/2)": [47, 47, 47, 47, 57, 57, 57, 57, 62, 62, 62, 62, 76, 76, 76, 76, 119, 119, 119, 119, 133, 133, 133, 133, 154, 154, 154, 154, 170, 170, 170, 170, 182, 182, 182, 182, 214, 214, 214, 214, 222, 222, 222, 222, 247, 247, 247, 247, 288, 288, 288, 288, 313, 313, 313, 313, 381, 381, 381, 381], "q = (1/2, 1/2, 0)": [48, 48, 48, 48, 64, 64, 64, 64, 71, 71, 71, 71, 104, 104, 104, 104, 113, 113, 113, 113, 120, 120, 120, 120, 146, 146, 146, 146, 166, 166, 166, 166, 181, 181, 181, 181, 210, 210, 210, 210, 228, 228, 228, 228, 246, 246, 246, 246, 304, 304, 304, 304, 309, 309, 309, 309, 381, 381, 381, 381], "q = (1/2, 0, 0)": [50, 50, 54, 54, 57, 57, 61, 61, 68, 68, 75, 75, 79, 79, 105, 105, 106, 106, 112, 112, 118, 118, 137, 137, 146, 146, 147, 147, 166, 166, 168, 168, 174, 174, 193, 193, 199, 199, 220, 220, 222, 222, 230, 230, 245, 245, 250, 250, 299, 299, 305, 305, 306, 306, 309, 309, 359, 359, 396, 396]}, "dispersion_cm-1": {"(ζ, 0, 0)": {"ζ = 0": [0, 0, 0, 37, 55, 63, 66, 67, 69, 71, 71, 73, 75, 76, 76, 80, 83, 96, 121, 122, 130, 132, 141, 144, 149, 151, 152, 154, 154, 159, 168, 172, 174, 175, 176, 189, 194, 195, 202, 209, 218, 230, 233, 238, 239, 244, 247, 251, 285, 290, 294, 301, 301, 308, 308, 312, 315, 376, 386, 411], "ζ = 1/4*": [30, 31, 46, 55, 56, 63, 65, 65, 67, 68, 71, 71, 80, 83, 83, 85, 89, 94, 125, 126, 127, 128, 135, 143, 146, 146, 150, 154, 159, 159, 170, 173, 173, 174, 189, 193, 196, 201, 204, 213, 215, 229, 235, 235, 238, 247, 248, 251, 293, 293, 302, 303, 306, 308, 311, 314, 314, 381, 384, 408], "ζ = 1/2": [50, 50, 54, 54, 57, 57, 61, 61, 68, 68, 75, 75, 79, 79, 105, 105, 106, 106, 112, 112, 118, 118, 137, 137, 146, 146, 147, 147, 166, 166, 168, 168, 174, 174, 193, 193, 199, 199, 220, 220, 222, 222, 230, 230, 245, 245, 250, 250, 299, 299, 305, 305, 306, 306, 309, 309, 359, 359, 396, 396]}, "(0, ζ, 0)": {"ζ = 0": [0, 0, 0, 37, 55, 63, 66, 67, 69, 71, 71, 73, 75, 76, 76, 80, 83, 96, 121, 122, 130, 132, 141, 144, 149, 151, 152, 154, 154, 159, 168, 172, 174, 175, 176, 189, 194, 195, 202, 209, 218, 230, 233, 238, 239, 244, 247, 251, 285, 290, 294, 301, 301, 308, 308, 312, 315, 376, 386, 411], "ζ = 1/4*": [18, 23, 37, 40, 54, 64, 65, 67, 69, 70, 71, 74, 74, 77, 80, 83, 89, 96, 114, 121, 133, 136, 143, 143, 149, 150, 152, 156, 158, 159, 167, 169, 171, 175, 178, 186, 198, 202, 205, 208, 216, 231, 232, 238, 241, 243, 244, 250, 286, 293, 293, 300, 304, 309, 311, 314, 324, 373, 390, 409], "ζ = 1/2": [32, 32, 43, 43, 60, 60, 67, 67, 69, 69, 72, 72, 80, 80, 81, 81, 99, 99, 111, 111, 140, 140, 142, 142, 146, 146, 151, 151, 164, 164, 165, 165, 173, 173, 181, 181, 203, 203, 210, 210, 220, 220, 237, 237, 240, 240, 245, 245, 290, 290, 297, 297, 310, 310, 310, 310, 354, 354, 400, 400]}, "(0, 0, ζ)": {"ζ = 0": [0, 0, 0, 37, 55, 63, 66, 67, 69, 71, 71, 73, 75, 76, 76, 80, 83, 96, 121, 122, 130, 132, 141, 144, 149, 151, 152, 154, 154, 159, 168, 172, 174, 175, 176, 189, 194, 195, 202, 209, 218, 230, 233, 238, 239, 244, 247, 251, 285, 290, 294, 301, 301, 308, 308, 312, 315, 376, 386, 411], "ζ = 1/4*": [26, 32, 49, 51, 53, 60, 62, 63, 64, 64, 69, 69, 73, 83, 85, 86, 93, 100, 128, 128, 129, 132, 133, 139, 148, 152, 154, 155, 156, 162, 170, 173, 175, 176, 178, 188, 196, 200, 202, 216, 219, 228, 230, 235, 239, 247, 248, 252, 287, 296, 296, 303, 305, 307, 308, 313, 320, 382, 382, 408], "ζ = 1/2": [45, 45, 46, 46, 53, 53, 62, 62, 65, 65, 69, 69, 82, 82, 105, 105, 105, 105, 117, 117, 121, 121, 139, 139, 149, 149, 158, 158, 165, 165, 165, 165, 177, 177, 186, 186, 198, 198, 220, 220, 221, 221, 229, 229, 244, 244, 251, 251, 295, 295, 301, 301, 304, 304, 309, 309, 359, 359, 396, 396]}}, "density_of_states": {"bin_width_cm-1": 25, "percent_of_modes": [0, 5, 15, 8, 6, 8, 12, 6, 9, 9, 1, 5, 9, 1, 2, 3, 1]}, "mean_frequency_cm-1": 178, "mean_frequency_by_element_cm-1": {"Eu": 81, "Hf": 112, "S": 231}, "debye_temperature_of_the_mean_frequency_K": 341, "widest_gap_cm-1": 29, "branch_groups": [{"branches": 48, "range_cm-1": [0, 253], "kinetic_energy_percent": {"S": 50, "Eu": 25, "Hf": 25}}, {"branches": 12, "range_cm-1": [282, 411], "kinetic_energy_percent": {"S": 98}}], "zero_point_energy_meV_per_atom": 33.0, "vibrational_free_energy_meV_per_atom": {"50 K": 32, "100 K": 28, "200 K": 8, "298 K": -22, "600 K": -158, "1000 K": -397}, "vibrational_entropy_J_per_K_mol_atoms": {"50 K": 4.5, "100 K": 12.3, "200 K": 25.2, "298 K": 34.1, "600 K": 50.8, "1000 K": 63.4}, "isochoric_heat_capacity_J_per_K_mol_atoms": {"50 K": 7.7, "100 K": 15.2, "200 K": 21.3, "298 K": 23.1, "600 K": 24.5, "1000 K": 24.8}, "isochoric_specific_heat_at_298_K_J_per_g_K": 0.271, "mean_on_site_force_constant_N_per_m": {"Eu": 75, "Hf": 161, "S": 114}, "rms_displacement_along_one_axis_at_298_K_Å": {"Eu": 0.107, "Hf": 0.08, "S": 0.094}, "rms_displacement_along_one_axis_at_0_K_Å": {"Eu": 0.04, "Hf": 0.032, "S": 0.052}, "rms_displacement_by_axis_at_298_K_Å": {"Eu": {"a": 0.091, "b": 0.113, "c": 0.115}, "Hf": {"a": 0.078, "b": 0.078, "c": 0.084}, "S": {"a": 0.092, "b": 0.094, "c": 0.097}}}, "ground_state": {"method": "r²SCAN", "program": "dft", "energy_above_hull_meV_per_atom": 0, "magnetic_order": "antiferromagnetic"}, "notes_on_the_results": {"notes": ["With so small a gap the electrons are smeared by 0.15 eV, as a metal's are, which can put some of them across it.", "The band gap in r²SCAN is too small for Born charges, so the LO–TO splitting is left out near Γ, and the top of each band of modes may be too low. So may the highest frequency, and any gap between the bands may be too wide or not be real.", "The zone's boundary is listed only where a wave doubles the cell. The softest mode there has 45% of its kinetic energy on Hf, 37% on Eu and 18% on S, and moves the atoms mostly along c.", "The forces are those of its calculated antiferromagnetic order at 0 K."]}, "run_times": {"this_property": ["r²SCAN single point, 81 runs (spin-polarised): from 72 s (20 atoms, 128 k-points) to 9.8 min (40 atoms, 64 k-points) on 16 vCPUs, summing to 4.7 h.", "phonopy, phonon spectrum and thermal properties from given force constants (20 atoms): 2 s on 4 vCPUs (AMD EPYC).", "phonopy, phonon density of states from given force constants (20 atoms): 1 s on 4 vCPUs (AMD EPYC).", "phonopy, phonon dispersion from given force constants (20 atoms): 1 s on 4 vCPUs (AMD EPYC).", "Together these used 75 vCPU-hours."]}}